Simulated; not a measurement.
{"title": "Infrared bands of the groups that end amorphous Ta₂O₅ with 4.7 OH per nm²", "sort": "a face's ending", "surface": "amorphous Ta₂O₅ with 4.7 OH per nm²", "series": [{"series": "faces that are ended with OH", "what_changes": "the surface", "here": "amorphous Ta₂O₅ with 4.7 OH per nm²"}], "method": {"structures": "The slab was cut from a glass that the learned potential PET-MAD-S 1.6 quenched from the melt, and that r²SCAN+rVV10 relaxed to zero stress. Its lower part is held, and carries three split water molecules. That potential placed the water, and annealed the slab, and r²SCAN+rVV10 then chose among several forms. This is one patch of 1.3 nm² of one glass, whose sites differ from each other and from other patches'. r²SCAN+rVV10 in our DFT code relaxed the slab. The periodic cell is 11.13 by 11.42 Å at 92°, with about 10 Å of vacuum along z. For this record each method relaxed all but the 49 held atoms again, in that same cell, by our quasi-Newton optimiser on VASP's forces, to 0.015 eV/Å unless a doubt says otherwise.", "dft": "Plane-wave PAW DFT in VASP 6.6.1, with a cutoff of 520 eV, the Γ point alone, Gaussian smearing of 0.01 eV, a dipole correction, and no spin unless a note says so. A value is r²SCAN+rVV10's unless it names another method.", "vibrations": "Each method's force constants are from central differences of its forces, at ±0.03 Å, or ±0.015 Å for an H on C, N, O, F or another H. Only the atoms whose positions are listed move: the top's ending groups, and usually the atoms that hold them. The others are held in place, and atoms that a translation of the slab relates share their constants.", "bands": "A band gathers nearby modes with one assignment, and gives their summed intensity and their mean wavenumber, weighted by the intensities of r²SCAN+rVV10's modes. Another method's modes, and those with every moving H replaced by D, are matched by overlap, and left out where that is poor. Modes under 300 cm⁻¹ aren't given, nor the slab's own, nor most that are dark because like groups move out of phase. A band's coupling is the kinetic energy that the held neighbours would have as free masses, as a share of its own. It's stated from 4%, where the band is less sure, and the band is left out from 8%, or from 30% for a ligand's own motion. Some that are given still lie among the slab's own phonons, and would mix with them.", "assignments": "Our code makes the assignments, by each bond's share of the potential energy and the bends' kinetic energies. Shares are rough for bends, and for bonds in a ring or a bridge, so a name with a share under half is unsure too. “On” lists a group's bonded neighbours, and a dash says nothing of a bond's order. Symmetric and antisymmetric compare a bridge's bonds to like atoms, and otherwise the like bonds of the atom that is named first. A group is called hydrogen-bonded if its H points towards a C, N, O or F within 2.2 Å, and weakly so within 2.6 Å. Those limits are 2.3 and 2.9 Å for a heavier chalcogen or halogen, and 1.8 and 2.05 Å for a hydride. A force constant is the Cartesian one between the bond's two atoms, along the bond, and not a valence one.", "intensities": "An intensity is the usual double-harmonic one, per mole of cells, for only the named directions of the field. The normal one is from the slope of the whole cell's dipole, so it includes the slab's screening, and is that for a field in the vacuum. The in-plane one sums both directions, from PBEsol's Born charges by perturbation theory, with no dipole correction. These are rough on so few k-points, and what their sum misses zero by is taken off the slab's own heavy atoms. ", "anharmonicity": "“With anharmonicity” is an estimate for stretches of H, which takes each bond as a Morse oscillator whose exponent is from DFT's forces at ±0.06 Å, with one exponent for all of a carbon's H. It's rough for hydrogen-bonded groups."}, "known_errors": ["Against 27 measured bands of groups on oxides and nitrides, mostly as powders or films, r²SCAN+rVV10's wavenumbers (with anharmonicity for stretches of H, and otherwise harmonic) are a median 1.5% off, or 27 cm⁻¹, with 11 too high. 25 are within 6%, and the worst is 9% off. Of 24 differences of 20 cm⁻¹ or more between like bands, 19 have the right sign, and their median error is 60%. 2 more measured bands couldn't be matched with a calculated one. 1 hadn't finished, and couldn't turn the verdict. That missed our marks, which were a median of 2.5%, nine in ten within 6%, four signs in five, and differences to 50%.", "Intensities weren't checked on surfaces. In 21 measured bands of 8 small gases, r²SCAN+rVV10's are a median 18% off, and lie between 0.7 and 1.6 times the measured ones, which are themselves unsure by 10 to 20%.", "On 10 structures, letting one more shell of atoms move moved the bands above 1200 cm⁻¹ by a median of under 0.1% (at most 0.9%), and moved or split the lower ones by a median 0.7% (at most 7.4%). The former's intensities of over 10 km/mol changed by a median of under 1% (at most 87%).", "On 10 structures, a cutoff of 800 eV with finer grids (or on a metal a finer k-mesh and semicore shells) moved the bands above 1200 cm⁻¹ by a median 0.4% (at most 0.9%), and moved or split the lower ones by a median 0.2% (at most 2.1%). The former's intensities of over 10 km/mol changed by a median 3% (at most 25%).", "Wavenumbers are unscaled, and are for this one structure at rest, with its periodic images moving in phase. Overtones, Fermi resonances, line widths, temperature, other conformers and sites, and coupling to groups that are held are all left out."], "on_this_surface": {"moving_atoms": "Ta₄H₆O₆", "modes_given": "17 of 48", "bands": [{"assignment": "O–H stretch of OH on Ta", "at": "O82 O94 O97", "modes": 3, "harmonic_per_cm": {"r²SCAN+rVV10": 3833, "rev-vdW-DF2": 3711, "PBEsol": 3735}, "range_per_cm": [3818, 3843], "with_anharmonicity_per_cm": 3647, "harmonic_with_D_per_cm": 2791, "normal_intensity_km_per_mol": {"r²SCAN+rVV10": 180, "rev-vdW-DF2": 180, "PBEsol": 200}, "in_plane_intensity_km_per_mol": {"PBEsol": 76}, "bond_Å": {"r²SCAN+rVV10": 0.961, "rev-vdW-DF2": 0.971, "PBEsol": 0.971}, "force_constant_eV_per_Å2": 50.3}, {"assignment": "O–H stretch of OH on two Ta", "at": "O79", "modes": 1, "harmonic_per_cm": {"r²SCAN+rVV10": 3815, "rev-vdW-DF2": 3684, "PBEsol": 3714}, "with_anharmonicity_per_cm": 3628, "harmonic_with_D_per_cm": 2778, "normal_intensity_km_per_mol": {"r²SCAN+rVV10": 19, "rev-vdW-DF2": 18, "PBEsol": 15}, "in_plane_intensity_km_per_mol": {"PBEsol": 27}, "bond_Å": {"r²SCAN+rVV10": 0.961, "rev-vdW-DF2": 0.971, "PBEsol": 0.971}, "force_constant_eV_per_Å2": 49.7}, {"assignment": "O–H stretch of OH on two Ta", "at": "O84", "modes": 1, "harmonic_per_cm": {"r²SCAN+rVV10": 3738, "rev-vdW-DF2": 3612, "PBEsol": 3615}, "with_anharmonicity_per_cm": 3551, "harmonic_with_D_per_cm": 2719, "normal_intensity_km_per_mol": {"r²SCAN+rVV10": 2.1, "rev-vdW-DF2": 1.7, "PBEsol": 0.9}, "in_plane_intensity_km_per_mol": {"PBEsol": 120}, "bond_Å": {"r²SCAN+rVV10": 0.966, "rev-vdW-DF2": 0.977, "PBEsol": 0.978}, "force_constant_eV_per_Å2": 47.4}, {"assignment": "O–H stretch of hydrogen-bonded OH on Ta", "at": "O100", "modes": 1, "harmonic_per_cm": {"r²SCAN+rVV10": 3485, "rev-vdW-DF2": 3333, "PBEsol": 3010}, "with_anharmonicity_per_cm": 3254, "harmonic_with_D_per_cm": 2539, "normal_intensity_km_per_mol": {"r²SCAN+rVV10": 1.1, "rev-vdW-DF2": 0.6, "PBEsol": 0.1}, "in_plane_intensity_km_per_mol": {"PBEsol": 1800}, "bond_Å": {"r²SCAN+rVV10": 0.979, "rev-vdW-DF2": 0.991, "PBEsol": 1.01}, "force_constant_eV_per_Å2": 41.9, "hydrogen_bond": "1.94 Å from H to O"}, {"assignment": "bend of OH on two Ta", "at": "O84", "modes": 1, "harmonic_per_cm": {"r²SCAN+rVV10": 963, "rev-vdW-DF2": 938, "PBEsol": 910}, "harmonic_with_D_per_cm": 728, "normal_intensity_km_per_mol": {"r²SCAN+rVV10": 6.1, "rev-vdW-DF2": 6.4, "PBEsol": 6.0}, "in_plane_intensity_km_per_mol": {"PBEsol": 330}}, {"assignment": "bend of OH on Ta", "at": "O100", "modes": 1, "harmonic_per_cm": {"r²SCAN+rVV10": 860, "rev-vdW-DF2": 853, "PBEsol": 985}, "harmonic_with_D_per_cm": 624, "normal_intensity_km_per_mol": {"r²SCAN+rVV10": 89, "rev-vdW-DF2": 82, "PBEsol": 73}, "in_plane_intensity_km_per_mol": {"PBEsol": 73}}, {"assignment": "bend of OH on two Ta", "at": "O79", "modes": 1, "harmonic_per_cm": {"r²SCAN+rVV10": 804, "rev-vdW-DF2": 789, "PBEsol": 777}, "harmonic_with_D_per_cm": 626, "normal_intensity_km_per_mol": {"r²SCAN+rVV10": 32, "rev-vdW-DF2": 28, "PBEsol": 34}, "in_plane_intensity_km_per_mol": {"PBEsol": 150}}, {"assignment": "Ta–O stretch of OH on Ta", "at": "O82 O94 O100", "modes": 3, "harmonic_per_cm": {"r²SCAN+rVV10": 703, "rev-vdW-DF2": 685, "PBEsol": 706}, "range_per_cm": [669, 728], "by_field_per_cm": {"normal": 708, "in_plane": 689}, "harmonic_with_D_per_cm": 692, "normal_intensity_km_per_mol": {"r²SCAN+rVV10": 180, "rev-vdW-DF2": 120, "PBEsol": 150}, "in_plane_intensity_km_per_mol": {"PBEsol": 72}, "bond_Å": {"r²SCAN+rVV10": 1.902, "rev-vdW-DF2": 1.912, "PBEsol": 1.898}, "force_constant_eV_per_Å2": 22.7}, {"assignment": "torsion of OH on Ta", "at": "O100", "share_percent": 66, "mixed_with": "Ta–O stretch of OH on Ta (24%)", "modes": 1, "harmonic_per_cm": {"r²SCAN+rVV10": 675, "rev-vdW-DF2": 671, "PBEsol": 813}, "harmonic_with_D_per_cm": 491, "normal_intensity_km_per_mol": {"r²SCAN+rVV10": 6.3, "rev-vdW-DF2": 34, "PBEsol": 2.0}, "in_plane_intensity_km_per_mol": {"PBEsol": 120}}, {"assignment": "bend of OH on Ta", "at": "O94 O97", "share_percent": 67, "modes": 2, "harmonic_per_cm": {"r²SCAN+rVV10": 610, "rev-vdW-DF2": 589, "PBEsol": 597}, "range_per_cm": [606, 620], "by_field_per_cm": {"normal": 607, "in_plane": 616}, "normal_intensity_km_per_mol": {"r²SCAN+rVV10": 98, "rev-vdW-DF2": 96, "PBEsol": 71}, "in_plane_intensity_km_per_mol": {"PBEsol": 120}}, {"assignment": "Ta–O stretch of OH on Ta", "at": "O97", "coupling_percent": 8, "modes": 1, "harmonic_per_cm": {"r²SCAN+rVV10": 576, "rev-vdW-DF2": 557, "PBEsol": 549}, "harmonic_with_D_per_cm": 571, "normal_intensity_km_per_mol": {"r²SCAN+rVV10": 30, "rev-vdW-DF2": 24, "PBEsol": 22}, "in_plane_intensity_km_per_mol": {"PBEsol": 30}, "bond_Å": {"r²SCAN+rVV10": 1.977, "rev-vdW-DF2": 1.99, "PBEsol": 1.995}, "force_constant_eV_per_Å2": 13.7}, {"assignment": "bend of OH on Ta", "at": "O82", "share_percent": 68, "coupling_percent": 5, "modes": 1, "harmonic_per_cm": {"r²SCAN+rVV10": 539, "rev-vdW-DF2": 511, "PBEsol": 501}, "harmonic_with_D_per_cm": 415, "normal_intensity_km_per_mol": {"r²SCAN+rVV10": 24, "rev-vdW-DF2": 50, "PBEsol": 93}, "in_plane_intensity_km_per_mol": {"PBEsol": 310}}], "strongest_left_out_for_their_coupling": ["antisymmetric Ta–O stretch of OH on two Ta", "torsion of OH on Ta", "bend of OH on two Ta", "symmetric Ta–O stretch of OH on two Ta"], "agreement": "rev-vdW-DF2's wavenumbers lie a mean 2.9% below r²SCAN+rVV10's, and it agrees on the order of 20 of 20 pairs of bands 20 to 200 cm⁻¹ apart. PBEsol's wavenumbers lie a mean 0.8% below r²SCAN+rVV10's, and it agrees on the order of 17 of 20 pairs of bands 20 to 200 cm⁻¹ apart.", "positions_Å": "Ta72 8.02 3.78 14.61; Ta76 2.19 -5.57 12.77; Ta77 6.51 0.35 14.81; O79 8.43 -0.65 14.92; O82 8.54 4.23 16.37; Ta83 4.44 -2.89 13.90; O84 5.85 -1.71 14.90; O94 6.36 0.17 16.73; H95 5.93 -0.55 17.18; H96 8.83 -1.11 15.67; O97 2.78 -6.13 14.57; H98 2.28 -6.78 15.08; H99 8.43 3.67 17.15; O100 3.77 -3.63 15.51; H101 3.42 -4.55 15.50; H102 6.52 -2.31 15.24"}, "run_times": ["r²SCAN+rVV10 relaxation in VASP, after a rough warm-up in PBEsol, 2 runs (102 atoms): 1,945 to 18,282 s each on 32 vCPUs (AMD EPYC).", "r²SCAN+rVV10 force constants and dipole derivatives by finite differences in VASP, after a rough warm-up in PBEsol, 4 runs (102 atoms): 6,864 to 13,393 s each on 32 vCPUs (AMD EPYC, Intel Xeon).", "rev-vdW-DF2 relaxation in VASP, after a rough warm-up in PBEsol, 2 runs (102 atoms): 1,144 to 11,077 s each on 16 vCPUs (AMD EPYC).", "rev-vdW-DF2 force constants and dipole derivatives by finite differences in VASP, after a rough warm-up in PBEsol, 2 runs (102 atoms): 7,758 to 10,173 s each on 16 vCPUs (AMD EPYC).", "PBEsol relaxation in VASP, after a rough warm-up in PBEsol, 2 runs (102 atoms): 1,249 to 6,191 s each on 16 vCPUs (AMD EPYC).", "PBEsol force constants and dipole derivatives by finite differences in VASP, after a rough warm-up in PBEsol, 2 runs (102 atoms): 6,802 to 7,160 s each on 16 vCPUs (AMD EPYC).", "PBEsol Born charges by perturbation theory in VASP, after a rough warm-up in PBEsol (102 atoms): 6,379 s on 16 vCPUs (AMD EPYC)."]}